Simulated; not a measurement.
{"formula": "Ba2Ge", "space_group": "Pnma", "property": "point defect", "of": {"defect": "Co on Ba's site", "site": ["Ba", "4c", 0.0173, 0.25, 0.1716]}, "method": {"name": "HSE06 supercell at one k-point, with the atoms held where r²SCAN left them after a search in PBEsol, and corrected for its size", "program": "VASP 6.6.1, with our DFT code for the band gap and the permittivities, and pydefect 0.10.1 for the correction", "known_error": "Twelve levels of V to Ni in five semiconductors, none an oxide or halide, lay 0.2 eV too near the valence band on average and up to 0.75."}, "notes": ["VASP then ran HSE06 on five of the defect's structures and on the perfect cell, with the atoms held. Those are the states that were stable in r²SCAN or might become so, with any other spin that lay lowest in PBEsol but that neither of the two could hold, and the hybrid hasn't tested any other charge. The valence-band top is the perfect cell's highest level, moved by r²SCAN's step from its k-point to the true top, and the gap of 0.3 eV is HSE06's by our DFT code.", "Only the nearest neighbours are listed, so longer bonds may be left out."], "caution": "Some of these results are doubtful; see the notes after them.", "structure": {"cell": {"a": 8.485, "b": 5.443, "c": 10.143}, "sites": [["Ba", "4c", 0.0173, 0.25, 0.1716], ["Ba", "4c", 0.1466, 0.25, 0.5846], ["Ge", "4c", 0.2491, 0.25, 0.9017]], "relaxed_in": "r²SCAN", "starting_structure": "a measured one from the Crystallography Open Database"}, "values": {"host_band_gap_eV": 0.31, "stable_charges": [0, -1], "further_charges_may_be_stable": true, "transition_levels": [{"charges": "0/-1", "above_valence_band_eV": null, "below_conduction_band_eV": null}]}, "ground_state": {"method": "r²SCAN", "program": "our DFT code", "energy_above_hull_meV_per_atom": 0, "magnetic_order": "none"}, "notes_on_the_results": {"notes": ["Charges from +3 to −3 were calculated, in a supercell of 48 atoms whose images lie 13.2 Å apart. There, at one mean-value k-point, away from Γ, VASP relaxed 46 defect structures with PBEsol, and then, with r²SCAN, the best at each charge that the defect held. A relaxation stops, often at its first step in the second functional, once it is predicted to gain under 4 meV more in the first or 8 meV in the second, and that gain is counted. One that runs out of steps may have up to 50 meV left. The size correction (after Kumagai and Oba) uses a static permittivity of 25 to 38 by axis, from our DFT code's perturbation theory with r²SCAN. That functional gives this crystal a direct gap of only 0.19 eV, so the permittivity is a rough one, from a coarse k-mesh that avoids the points of high symmetry. Of two sites it is on the one that is lowest at a charge of +1, by 0.20 eV in PBEsol. Its other charges were started only there, and on another site its levels may differ.", "As the Fermi level rises through the gap, the defect's charge goes from 0 to −1. (0/−1) isn't settled: at a charge of 0, a further hole may well be held like the one before it, but this method can't show by how much. It isn't known whether the defect can turn positive.", "Counting from the valence-band top, the study from r²SCAN's energies, in the same gap, has (0/−1) not settled.", "At a charge of −1, with two unpaired electrons and 95% of the atoms' spin on one Co, it has 2 Ge at 2.44 to 2.47 Å and 3 Ba at 3.18 to 3.76 Å, where Ba had 5 Ge at 3.37 to 4.10 Å and 5 Ba at 3.93 to 4.08 Å (of which 2 Ba are now 4.70 to 5.12 Å away and 3 Ge are now 4.72 to 5.96 Å away), and lies 1.7 Å off the site.", "In HSE06 some of the charge is in a band at a charge of −2, so that state is left out.", "At a charge of +3, +2, +1 and −1 at least one starting structure didn't settle, or rearranged the whole cell, and is left out. Where Co has a partly filled d or f shell, its levels are less sure, since its structures and spins come from semilocal functionals, and a hybrid too can misplace such a shell.", "These further numbers aren't settled. By HSE06's own states, at +2, +1, 0, −1 and −2, (0/−1) lies 0.26 eV inside the valence band.", "The remaining notes are on the crystal's structure and ground state.", "In r²SCAN, a gap as narrow as this crystal's is often half the real one, or less."]}, "run_times": {"this_property": ["Our DFT code, r²SCAN single point, 2 runs (12 atoms): 12 s (24 k-points) and 19 s (90 k-points) on 4 vCPUs (AMD EPYC).", "Our DFT code, HSE06 single point with band energies, 2 runs (12 atoms, 32 k-points): 1.9 min (bands at 2 k-points) and 2.0 min (bands at 4 k-points) on 32 vCPUs (AMD EPYC).", "Our DFT code, r²SCAN single point with band energies (12 atoms, 54 k-points, bands at 4 k-points): 17 s on 4 vCPUs (AMD EPYC).", "Our DFT code, r²SCAN DFPT permittivity and Born charges with their ground state (12 atoms, 24 k-points): 3.1 min on 16 vCPUs (AMD EPYC).", "Our DFT code, r²SCAN DFPT Γ-point phonons with their ground state (12 atoms, 24 k-points): 9.8 min on 16 vCPUs (AMD EPYC).", "pydefect, finite-size charge corrections, 52 runs: 1 to 3 s each on 4 vCPUs (AMD EPYC), summing to 1.9 min.", "Its runs, timed or not, include those on the perfect crystal, and the semilocal search for the defect's structures."]}}